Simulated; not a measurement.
{"formula": "Na2SrGeS4", "space_group": "R3c", "property": "relaxed structure and ground state", "method": {"name": "SCAN", "program": "VASP 6.6.1", "in_general": "The crystal is relaxed with density functional theory in VASP, a plane-wave PAW code, using SCAN, a meta-GGA functional, with spin. DFT starts from a learned potential's guess (PET-MAD or PET-OMat) where that lies near the starting structure, and from the starting structure too where the guess goes far. A few collinear magnetic orders are tried wherever a moment survives, and the relaxation keeps the starting symmetry unless such an order lowers it. All this is at 0 K, for perfectly ordered crystals, without zero-point energy, spin–orbit coupling, a Hubbard U or long-range dispersion forces. VASP gives the energies, forces and stresses, and our own optimiser moves the atoms and the cell, with the stress corrected for the finite cutoff."}, "structure": {"cell": {"a": 23.522, "c": 6.915}, "sites": [["Na", "18b", 0.0061, 0.4645, 0], ["Na", "18b", 0.0676, 0.3579, 0.8146], ["Sr", "18b", 0.1452, 0.0101, 0.2743], ["Ge", "18b", -0.0001, 0.1907, 0.7776], ["S", "18b", 0.0023, 0.2537, 0.5312], ["S", "18b", 0.0082, 0.1055, 0.6811], ["S", "18b", 0.0747, 0.2533, 0.9928], ["S", "18b", 0.1856, 0.4258, 0.6121]], "relaxed_in": "SCAN", "starting_structure": "a measured one from the Crystallography Open Database", "before_relaxation": {"space_group": "R3c", "cell": {"a": 23.543, "c": 6.946}, "sites": [["Na", "18b", 0.0043, 0.465, 0], ["Na", "18b", 0.0636, 0.3544, 0.8247], ["Sr", "18b", 0.1475, 0.0087, 0.2852], ["Ge", "18b", 0.0008, 0.1892, 0.7867], ["S", "18b", 0.0023, 0.2504, 0.5418], ["S", "18b", 0.0067, 0.1022, 0.6912], ["S", "18b", 0.0779, 0.2486, 0.9951], ["S", "18b", 0.1849, 0.4273, 0.6203]]}}, "values": {"volume_Å3_per_atom": 23.01, "density_g_per_cm3": 3.02, "formation_energy_eV_per_atom": -1.378, "band_gap_eV": 3.09, "least_direct_gap_eV": 3.09, "magnetic_order": "none"}, "measured": ["Measured at an unlisted temperature: a = 23.543 Å and c = 6.946 Å (Wu et al., Chemical Science, 2019; COD 1550650). The relaxed volume is 0.6% smaller. In the measured cell, the relaxed fractional coordinates put every atom within 0.17 Å of its measured place."], "notes_on_the_results": {"notes": ["Relaxed Na₂SrGeS₄: space group R3c, 48 atoms in the primitive cell, 23.01 Å³ per atom, 3.02 g/cm³", "Neighbours: Na1 has 6 S at 2.80 to 2.96 Å [NaS₆ octahedron, angles 78 to 100°]. Na2 has 6 S at 2.79 to 3.27 Å. Sr has 7 S at 2.98 to 3.20 Å. Ge has 4 S (2 at 2.21, 1 at 2.22 and 1 at 2.24 Å) [GeS₄ tetrahedron, angles 103 to 114°]. S1 has 1 Ge at 2.24 Å, 5 Na at 2.86 to 3.27 Å and 1 Sr at 3.20 Å. S2 has 1 Ge at 2.21 Å and 3 Sr (1 at 2.98, 1 at 3.01 and 1 at 3.04 Å). S3 has 1 Ge at 2.21 Å, 4 Na (1 at 2.81, 2 at 2.83 and 1 at 3.12 Å) and 1 Sr at 3.16 Å. S4 has 1 Ge at 2.22 Å, 3 Na (1 at 2.79, 1 at 2.80 and 1 at 2.96 Å) and 2 Sr at 3.11 Å. The shortest Na–Na distance is 3.34 Å, Na–Ge 3.40 Å, Na–Sr 3.63 Å and Sr–Ge 3.64 Å.", "DFT ends in this structure both from the starting structure and from a learned potential's guess.", "Formation energy: −1.378 eV per atom, from bcc Na (space group Im-3m), fcc Sr (space group Fm-3m, ferromagnetic in SCAN, unlike the real metal), Ge (space group Fd-3m) and orthorhombic S₈ (space group Fddd).", "Magnetism: no moments survive from a start with parallel spins.", "Band gap (SCAN): 3.09 eV, direct, at Γ."]}, "run_times": {"this_calculation": ["The learned potential PET-MAD, first guess at the structure, which DFT may not use (48 atoms): 16 s on 4 vCPUs (Intel Xeon).", "VASP, SCAN single point, 3 runs (48 atoms): from 17 min (5 k-points, spin-polarised, light settings) to 24 min (20 k-points) on 16 vCPUs (AMD EPYC), summing to 59 min.", "The learned potential PET-OMat, finite-difference Hessian to precondition DFT's relaxation, 2 runs (48 atoms): 15 to 17 s each on 4 vCPUs (Intel Xeon).", "VASP, SCAN relaxation, 2 runs (48 atoms): 42 min (5 k-points, 3 steps) and 72 min (4 k-points, 6 steps) on 16 vCPUs.", "VASP, SCAN single point with band energies (48 atoms, 8 k-points, bands at 29 k-points): 61 min on 16 vCPUs (AMD EPYC).", "Together these used 63 vCPU-hours."]}}